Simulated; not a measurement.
{"formula": "MgAlO(PO4)", "space_group": "P2_1/c", "property": "Seebeck coefficient against doping and temperature", "of": {"carriers": "holes"}, "method": {"name": "Boltzmann equation at a constant relaxation time, on HSE06's bands with spin–orbit coupling, as our own script fitted them to its levels and r²SCAN's", "program": "The DFT code and BoltzTraP2 26.3.1", "known_error": "In our only tests with gaps over 1 eV in r²SCAN, on three oxides and TiCoSb, whose gaps reach 2.2 eV, it fell short of all 14 measured coefficients, typically by a third. Our checks add no k-points between the lines that a note describes, so a value can occasionally be off by several times what they show, above all where many bands cross near an edge, as in a supercell."}, "notes": ["Each mass is that of one parabolic band with as many holes and the same conductivity or Seebeck coefficient.", "The values without an axis are for grains of all orientations side by side. In so low a symmetry the axes are the conductivity's principal ones, which are found anew at each doping and temperature.", "While one sign of carrier conducts, the coefficient depends on how the relaxation time changes with energy, and not on its length. The second set of values has scattering in proportion to the density of states, which in doped crystals missed measurements by more, nearly always falling short, and sometimes had the wrong sign.", "Doping only moves the Fermi level in the static crystal's bands, which is crude at 10²¹ per cm³. Phonon drag and polarons are left out, and whether the crystal can be so doped or so heated isn't calculated.", "The remaining notes are on the crystal's structure and ground state.", "The gap in r²SCAN is typically 20 to 30% too narrow, by our tests."], "caution": "Some of these results are doubtful; see the notes after them.", "values": {"net_doping_per_cm3": [1e+18, 1e+19, 1e+20, 1e+21], "seebeck_coefficient_microvolt_per_K": {"300 K": [733, 534, 336, 141], "600 K": [795, 597, 399, 202], "900 K": [831, 633, 434, 237]}, "seebeck_coefficient_with_scattering_by_density_of_states_microvolt_per_K": {"300 K": [701, 503, 306, 117], "600 K": [766, 567, 369, 172], "900 K": [805, 607, 408, 211]}, "seebeck_coefficient_by_axis_microvolt_per_K": {"best conducting": {"300 K": [734, 535, 337, 142], "600 K": [793, 594, 396, 198], "900 K": [823, 624, 426, 227]}, "second": {"300 K": [720, 522, 324, 123], "600 K": [784, 586, 388, 192], "900 K": [834, 636, 438, 243]}, "third": {"300 K": [767, 569, 373, 187], "600 K": [null, null, null, null], "900 K": [null, null, null, null]}}, "conductivity_over_relaxation_time_1e18_per_ohm_m_s": {"300 K": [0.0049, 0.049, 0.48, 4.4], "600 K": [0.0034, 0.034, 0.34, 3.1], "900 K": [0.0025, 0.025, 0.25, 2.3]}, "conductivity_over_relaxation_time_by_axis_1e18_per_ohm_m_s": {"best conducting": {"300 K": [0.0097, 0.097, 0.96, 8.7], "600 K": [0.0068, 0.068, 0.67, 6.2], "900 K": [0.0049, 0.049, 0.48, 4.5]}, "second": {"300 K": [0.0039, 0.039, 0.38, 3.3], "600 K": [0.0024, 0.024, 0.24, 2.1], "900 K": [0.0017, 0.017, 0.17, 1.6]}, "third": {"300 K": [0.0011, 0.011, 0.11, 1.1], "600 K": [null, null, null, null], "900 K": [null, null, null, null]}}, "fermi_level_below_the_valence_band_top_eV": {"300 K": [-0.16, -0.1, -0.04, 0.03], "600 K": [-0.38, -0.26, -0.14, -0.01], "900 K": [-0.62, -0.44, -0.26, -0.07]}, "conductivity_mass_in_electron_masses": {"300 K": [5.8, 5.8, 5.8, 6.5], "600 K": [8.2, 8.2, 8.3, 9.0], "900 K": [11, 11, 11, 12]}, "seebeck_mass_in_electron_masses": {"300 K": [6.4, 6.4, 6.3, 5.6], "600 K": [5.2, 5.2, 5.1, 4.9], "900 K": [4.6, 4.6, 4.5, 4.4]}, "highest_power_factor_over_relaxation_time_1e10_W_per_m_K2_s": {"300 K": 9.2, "600 K": 13, "900 K": 13}, "doping_at_that_power_factor_per_cm3": {"300 K": 6e+20, "600 K": 1e+21, "900 K": 1e+21}, "seebeck_coefficient_at_that_power_factor_microvolt_per_K": {"300 K": 182, "600 K": 202, "900 K": 237}, "gap_of_these_bands_eV": 7.02}, "structure": {"cell": {"a": 7.111, "b": 10.342, "c": 5.454, "beta": 98.51}, "sites": [["Mg", "4e", 0.0154, 0.1421, 0.1162], ["Al", "4e", 0.36, 0.1747, 0.5573], ["P", "4e", 0.2188, 0.5983, 0.9327], ["O", "4e", 0.0857, 0.6846, 0.0599], ["O", "4e", 0.1107, 0.5457, 0.688], ["O", "4e", 0.2688, 0.2191, 0.2554], ["O", "4e", 0.2853, 0.015, 0.6069], ["O", "4e", 0.3914, 0.6768, 0.8819]], "relaxed_in": "r²SCAN", "starting_structure": "a calculated one from the Materials Project"}, "ground_state": {"method": "r²SCAN", "program": "dft", "energy_above_hull_meV_per_atom": 0, "magnetic_order": "none"}, "notes_on_the_results": {"notes": ["The holes are so heavy that they may hop rather than move in bands, which the calculation assumes.", "The bands are r²SCAN's, corrected by a fit to HSE06's own levels at 37 k-points. Near the edges the fit misses a point that is left out of it by about 2 meV, on average.", "The bands have a gap of 7.02 eV, against a gap of 5.88 eV in r²SCAN with spin–orbit coupling.", "Within 0.3 eV of their top, the valence bands have maxima at the zone-boundary point k = (0.5, 0, 0) (one valley, shared by 2 bands), at a point near k = (0.33, 0, −0.14) (2 valleys, 0.14 eV lower), at the zone-boundary point k = (0.5, 0.5, 0) (one valley, 0.16 eV lower) and at a point near k = (0, 0.28, 0) (one valley, 0.30 eV lower). Here k is in the reciprocal axes of the conventional cell. Valleys with a barrier of under 15 meV between them count as one. Where two bands cross, the interpolation can make the crossing look like a valley.", "The sums count the calculated bands' states within 1.2 eV of the band edges, with BoltzTraP2's limit on the Fermi function's argument (fd._FD_XMAX) set to 60. For the second set, our script finds the mean squared velocity at each energy in bins of 0.005 meV, on up to eight randomly shifted k-meshes.", "BoltzTraP2 interpolated the bands from 389 k-points that symmetry leaves distinct, and misses further points near the edges by about 1 meV. The crystal's lattice planes lie up to 10.3 Å apart, so each k-point near a band edge was put on a line of 12 across the zone, at right angles to those planes. As a check, the sums were repeated with lines of half as many, and with a Fourier series that is smoother from one line to the next, each time with other random shifts. That changes the given tables of Seebeck coefficients and conductivities by 5% or less, with a coefficient's size taken as at least 86 μV/K and at most 500. Any that it changes by over 5%, or doesn't give, is null, as is an axis's coefficient wherever its conductivity is. So is any mass or power factor that rests on one, or itself changes by over 10%, or whose best doping isn't settled.", "The highest power factor is sought among the dopings of 10¹⁷ to 10²¹ per cm³ that give the coefficient the carriers' own sign, and leave the Fermi level within 0.5 eV of the gap. At 600 and 900 K it is still rising at one of those limits."]}, "run_times": {"this_property": ["r²SCAN+SOC single point with band energies, 5 runs (32 atoms, 36 k-points): from 29 s (bands at 38 k-points) to 1.7 min (bands at 57 k-points) on 16 vCPUs, summing to 4.1 min.", "Gaussian-process model of a hybrid's correction to the bands, 3 runs: 2 to 3 s each on 4 vCPUs (AMD EPYC), summing to 7 s.", "HSE06+SOC single point with band energies, 4 runs (32 atoms, 12 k-points, light settings): from 1.8 min (bands at 6 k-points) to 3.6 min (bands at 9 k-points) on 32 vCPUs (Intel Xeon), summing to 11 min.", "r²SCAN+SOC single point with band energies, 3 runs (32 atoms, 36 k-points): from 61 s (bands at 78 k-points) to 2.7 min (bands at 79 k-points) on 16 vCPUs (Intel Xeon), summing to 6.4 min.", "BoltzTraP2, band interpolation and Boltzmann transport, 3 runs (32 atoms, 18 bands): from 19 s (263 irreducible k-points) to 22 s (389 irreducible k-points) on 4 vCPUs (AMD EPYC), summing to 61 s.", "BoltzTraP2, band interpolation and search for valleys (32 atoms, 18 bands, 159 irreducible k-points): 2 s on 4 vCPUs (AMD EPYC).", "Together these used 8.5 vCPU-hours."]}}